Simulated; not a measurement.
{"formula": "Pd3Sb2S2", "space_group": "I2_13", "property": "electric field gradients and quadrupole couplings", "method": {"name": "r²SCAN", "program": "dft", "known_error": "In our tests on 74 crystals, 83 quadrupole couplings of various elements lay typically 10% from the measured ones, and within 25% four times in five, though small ones can be far off."}, "notes": ["The gradients are for atoms at rest. Vzz is the tensor's principal value of largest size. A coupling is the size of eQVzz/h, for the isotope's tabulated quadrupole moment Q (Stone, IAEA, INDC(NDS)-0833, 2021).", "Spin–orbit coupling is left out, which can move the gradients at and beside Sb. In our tests it moved some heavy elements' by next to nothing, and Bi's in Bi₂Se₃ by over half."], "caution": "Some of these results are doubtful; see the notes after them.", "structure": {"cell": {"a": 8.246}, "sites": [["Pd", "12b", 0.2899, 0, 0.25], ["Sb", "8a", 0.0116, 0.0116, 0.0116], ["S", "8a", 0.2819, 0.2819, 0.2819]], "relaxed_in": "r²SCAN", "starting_structure": "a guess, made by putting other elements into another crystal's structure, and relaxing or resizing it with learned potentials"}, "values": {"sites": {"Pd": {"Vzz_1e21_V_per_m2": null}, "Sb": {"Vzz_1e21_V_per_m2": 14.0, "asymmetry": 0.0, "Vzz_axis": "along ⟨111⟩", "isotope": "121Sb", "quadrupole_coupling_size_MHz": 183, "highest_NQR_line_MHz": 55.0}, "S": {"Vzz_1e21_V_per_m2": -0.13, "asymmetry": 0.0, "isotope": "33S", "quadrupole_coupling_size_MHz": 0.22, "highest_NQR_line_MHz": 0.11}}}, "ground_state": {"method": "r²SCAN", "program": "dft", "energy_above_hull_meV_per_atom": 89, "magnetic_order": "none"}, "notes_on_the_results": {"notes": ["In 10²¹ V/m², Vzz comes out as −6.82 (asymmetry 0.15) at Pd. That isn't given as a value, since it's what is left of large parts that cancel, on which our codes have disagreed.", "Among the atoms of Sb, Vzz lies along 4 different directions.", "By Löwdin's projections, Sb's p orbital along the axis of Vzz holds 0.95 electrons, and the two across it 1.03 each on average. These counts move charge from anions to cations, so they compare only between sites with like neighbours, and to about 0.03 electron. In our tests an imbalance of under 0.2 electron followed the gradient poorly.", "At S, a coarser mesh of k-points may change the gradient by up to a quarter, or by 0.04 × 10²¹ V/m² where it is small."]}, "run_times": {"this_property": ["r²SCAN single point with electric field gradients (14 atoms, 9×9×9 k-mesh): 13 s on 16 vCPUs (AMD EPYC).", "r²SCAN single point with electric field gradients (14 atoms, 7×7×7 k-mesh): 26 s on 4 vCPUs (Intel Xeon).", "r²SCAN single point (14 atoms, 7×7×7 k-mesh): 34 s on 4 vCPUs (AMD EPYC).", "Together these used 7.5 vCPU-minutes."]}}